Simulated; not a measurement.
{"series": "Quadrupole couplings: oxygen vacancies in amorphous In–Ga–Zn oxides with In:Ga = 3:1", "what_changes": "Zn's share of the cations, and the rate of cooling where the members' names differ in it", "about": "These values are gathered from the members' own records, and the series may have further members that aren't given here. A pair of members is compared in the methods that have both. The methods disagree on it if two put it in opposite orders, each by more than any stated margin, and it's otherwise too close to tell if one is within that margin. Signs are counted likewise. A percentage is null where the mean size is within the margin. Agreement between methods doesn't show that they're right.", "quantities": [{"quantity": "the mean over a film of the size of ¹¹⁵In's C_Q at a metal with a share of the trapped electrons at charge 0, in MHz", "methods_and_checks": ["Plane-wave PAW DFT in VASP 6.6.1, with the potentials In_d, Ga_d_GW, Zn, O and H, at 450 eV, in a periodic amorphous cell of about 72 metal atoms, made self-consistent at the one k-point (¼, ¼, ¼). Each run begins with a rough one in PBEsol, which in a charged cell gives a BRMIX warning, as it starts from neutral atoms. Every run is a single point at a structure that r²SCAN relaxed in our DFT code, in a cell that a learned potential had quenched. A defect's structure is a minimum from a search about one site. It needn't be the lowest there, nor its charge the stable one. The cell has one defect for about 100 O, and a uniform background cancels any charge. Its O are matched to the perfect film's by the least movement, which also names any vacant site, and a distance from the defect is from the nearest of that site and its H. r²SCAN and LAK are meta-GGAs, and HSE06 is a screened hybrid. A quadrupole coupling, as NMR sees it, is C_Q = eQV_zz/h, where V_zz is the largest principal value in size of the electric field gradient at the nucleus, with the atoms at rest and no spin. η is that tensor's asymmetry, from 0 to 1, and near 1 the sign of C_Q means little. Q is 2.85783 for ²H, −25.58 for ¹⁷O, 772 for ¹¹⁵In, 107 for ⁷¹Ga and 122 for ⁶⁷Zn, in mb (Pyykkö, Mol. Phys. 116, 1328, 2018), the last good to 8%. The cores are frozen, so their polarisation is left out. The atoms described are any H, any hydroxyl's O, the nearest metal to any H on metal and, where electrons are trapped, the nearby metal or pair of metals whose spheres gain most s electrons in r²SCAN. Beside an H, those must also match the metals that hold the electrons in our DFT code. If that leaves no O or no metal, the most changed one is added, which is that within 4 Å whose 1s level the defect moves most, up or down. In, Ga and Zn count as bonded to O within 2.65, 2.35 and 2.5 Å, and to H within 2.45, 2.2 and 2.25, and H to O within 1.3. Against PySCF's r²SCAN with all electrons in 11 small molecules, the gradients at In, Ga and Zn were on average 10 to 12% too small with the usual potentials, and 2 to 4% with semicore ones, which free the next s and p shells. With either they were about 4% too small at O, and 3% too large at H. In four cells of amorphous InGaZnO₄, semicore potentials raised In's by 10%, Ga's by 9% and Zn's by 4%. No value here is corrected for that. In five defects' cells with the usual potentials, a cutoff of 600 eV or four k-points moved an element's in r²SCAN by under 1% on average. No larger cell was tried, and no second code has repeated a film. Against seven measured couplings of Zn, Ga and O in crystalline oxides and hydroxides, r²SCAN's median miss was 20%, which misses our bar of 15%, LAK's 20% and HSE06's 18%. r²SCAN's were 20 to 26% too small at three Ga, 43% at the one Zn, and up to 17% too large at three O. With semicore potentials, which we tried afterwards, its median miss was 18%. We found none at In or H, or in a film. Sites with no such form, which can be most of them, give no value. Two sites that lead to one form count once, and a quantity is over those that have it in all its methods. The methods share their atoms, so they can agree on a difference that is only the sample's scatter."], "members": [{"member": "In:Ga:Zn = 3:1:0, cooled at 10 K/ps", "note": "Over 35 values, with a standard error of about 12. In 18, the form is shallow in r²SCAN, and may ionise in a larger cell. In 3, the form leaves a lasting rearrangement of the film. In 2, the form relaxes to another structure in HSE06.", "r²SCAN": 211.0, "LAK": 217.0, "HSE06": 225.0}, {"member": "In:Ga:Zn = 3:1:1, cooled at 10 K/ps", "note": "Over 39 values, with a standard error of about 16. In 9, the form is shallow in r²SCAN, and may ionise in a larger cell. In 1, the form lies over another that a wider search found at its site. In 7, the form leaves a lasting rearrangement of the film. In 2, the form relaxes to another structure in HSE06.", "r²SCAN": 227.0, "LAK": 232.0, "HSE06": 242.0}, {"member": "In:Ga:Zn = 3:1:2, cooled at 10 K/ps", "note": "Over 31 values, with a standard error of about 19. In 11, the form is shallow in r²SCAN, and may ionise in a larger cell. In 9, the form leaves a lasting rearrangement of the film.", "r²SCAN": 231.0, "LAK": 238.0, "HSE06": 247.0}], "agreement": {"margin": 27.0, "all methods": {"on_each_member's_sign": {"agree": 3, "disagree": 0}, "on_each_pair's_order": {"agree": 0, "disagree": 0, "too_close_to_tell": 3}}, "LAK against r²SCAN": {"on_each_member's_sign": {"agree": 3, "disagree": 0}, "on_each_pair's_order": {"agree": 0, "disagree": 0, "too_close_to_tell": 3}, "mean_difference": 6.0, "mean_absolute_difference_as_percent_of_the_mean_size": 2.7, "mean_absolute_difference_in_changes_between_members_as_percent_of_their_mean_size": null}, "HSE06 against r²SCAN": {"on_each_member's_sign": {"agree": 3, "disagree": 0}, "on_each_pair's_order": {"agree": 0, "disagree": 0, "too_close_to_tell": 3}, "mean_difference": 15.0, "mean_absolute_difference_as_percent_of_the_mean_size": 6.7, "mean_absolute_difference_in_changes_between_members_as_percent_of_their_mean_size": null}}}, {"quantity": "the mean over a film of the size of ¹¹⁵In's C_Q at the most changed metal within 4 Å at charge +2, in MHz", "methods_and_checks": ["Plane-wave PAW DFT in VASP 6.6.1, with the potentials In_d, Ga_d_GW, Zn, O and H, at 450 eV, in a periodic amorphous cell of about 72 metal atoms, made self-consistent at the one k-point (¼, ¼, ¼). Each run begins with a rough one in PBEsol, which in a charged cell gives a BRMIX warning, as it starts from neutral atoms. Every run is a single point at a structure that r²SCAN relaxed in our DFT code, in a cell that a learned potential had quenched. A defect's structure is a minimum from a search about one site. It needn't be the lowest there, nor its charge the stable one. The cell has one defect for about 100 O, and a uniform background cancels any charge. Its O are matched to the perfect film's by the least movement, which also names any vacant site, and a distance from the defect is from the nearest of that site and its H. r²SCAN and LAK are meta-GGAs, and HSE06 is a screened hybrid. A quadrupole coupling, as NMR sees it, is C_Q = eQV_zz/h, where V_zz is the largest principal value in size of the electric field gradient at the nucleus, with the atoms at rest and no spin. η is that tensor's asymmetry, from 0 to 1, and near 1 the sign of C_Q means little. Q is 2.85783 for ²H, −25.58 for ¹⁷O, 772 for ¹¹⁵In, 107 for ⁷¹Ga and 122 for ⁶⁷Zn, in mb (Pyykkö, Mol. Phys. 116, 1328, 2018), the last good to 8%. The cores are frozen, so their polarisation is left out. The atoms described are any H, any hydroxyl's O, the nearest metal to any H on metal and, where electrons are trapped, the nearby metal or pair of metals whose spheres gain most s electrons in r²SCAN. Beside an H, those must also match the metals that hold the electrons in our DFT code. If that leaves no O or no metal, the most changed one is added, which is that within 4 Å whose 1s level the defect moves most, up or down. In, Ga and Zn count as bonded to O within 2.65, 2.35 and 2.5 Å, and to H within 2.45, 2.2 and 2.25, and H to O within 1.3. Against PySCF's r²SCAN with all electrons in 11 small molecules, the gradients at In, Ga and Zn were on average 10 to 12% too small with the usual potentials, and 2 to 4% with semicore ones, which free the next s and p shells. With either they were about 4% too small at O, and 3% too large at H. In four cells of amorphous InGaZnO₄, semicore potentials raised In's by 10%, Ga's by 9% and Zn's by 4%. No value here is corrected for that. In five defects' cells with the usual potentials, a cutoff of 600 eV or four k-points moved an element's in r²SCAN by under 1% on average. No larger cell was tried, and no second code has repeated a film. Against seven measured couplings of Zn, Ga and O in crystalline oxides and hydroxides, r²SCAN's median miss was 20%, which misses our bar of 15%, LAK's 20% and HSE06's 18%. r²SCAN's were 20 to 26% too small at three Ga, 43% at the one Zn, and up to 17% too large at three O. With semicore potentials, which we tried afterwards, its median miss was 18%. We found none at In or H, or in a film. Sites with no such form, which can be most of them, give no value. Two sites that lead to one form count once, and a quantity is over those that have it in all its methods. The methods share their atoms, so they can agree on a difference that is only the sample's scatter."], "members": [{"member": "In:Ga:Zn = 3:1:0, cooled at 10 K/ps", "note": "Over 27 values, with a standard error of about 17. In 12, the form leaves a lasting rearrangement of the film. In 6, the form lies over another that a wider search found at its site. In 1, the form relaxes to another structure in HSE06.", "r²SCAN": 254.0, "LAK": 251.0, "HSE06": 268.0}, {"member": "In:Ga:Zn = 3:1:1, cooled at 10 K/ps", "note": "Over 23 values, with a standard error of about 25. In 8, the form leaves a lasting rearrangement of the film. In 1, the form relaxes to another structure in HSE06. In 5, the form lies over another that a wider search found at its site.", "r²SCAN": 292.0, "LAK": 288.0, "HSE06": 310.0}, {"member": "In:Ga:Zn = 3:1:2, cooled at 10 K/ps", "note": "Over 17 values, with a standard error of about 21. In 5, the form leaves a lasting rearrangement of the film. In 1, the form relaxes to another structure in HSE06.", "r²SCAN": 270.0, "LAK": 266.0, "HSE06": 285.0}], "agreement": {"margin": 36.0, "all methods": {"on_each_member's_sign": {"agree": 3, "disagree": 0}, "on_each_pair's_order": {"agree": 1, "disagree": 0, "too_close_to_tell": 2}}, "LAK against r²SCAN": {"on_each_member's_sign": {"agree": 3, "disagree": 0}, "on_each_pair's_order": {"agree": 1, "disagree": 0, "too_close_to_tell": 2}, "mean_difference": -3.67, "mean_absolute_difference_as_percent_of_the_mean_size": 1.3, "mean_absolute_difference_in_changes_between_members_as_percent_of_their_mean_size": null}, "HSE06 against r²SCAN": {"on_each_member's_sign": {"agree": 3, "disagree": 0}, "on_each_pair's_order": {"agree": 1, "disagree": 0, "too_close_to_tell": 2}, "mean_difference": 15.7, "mean_absolute_difference_as_percent_of_the_mean_size": 5.8, "mean_absolute_difference_in_changes_between_members_as_percent_of_their_mean_size": null}}}, {"quantity": "the mean over a film of the size of ¹⁷O's C_Q at the most changed O within 4 Å at charge +2, in MHz", "methods_and_checks": ["Plane-wave PAW DFT in VASP 6.6.1, with the potentials In_d, Ga_d_GW, Zn, O and H, at 450 eV, in a periodic amorphous cell of about 72 metal atoms, made self-consistent at the one k-point (¼, ¼, ¼). Each run begins with a rough one in PBEsol, which in a charged cell gives a BRMIX warning, as it starts from neutral atoms. Every run is a single point at a structure that r²SCAN relaxed in our DFT code, in a cell that a learned potential had quenched. A defect's structure is a minimum from a search about one site. It needn't be the lowest there, nor its charge the stable one. The cell has one defect for about 100 O, and a uniform background cancels any charge. Its O are matched to the perfect film's by the least movement, which also names any vacant site, and a distance from the defect is from the nearest of that site and its H. r²SCAN and LAK are meta-GGAs, and HSE06 is a screened hybrid. A quadrupole coupling, as NMR sees it, is C_Q = eQV_zz/h, where V_zz is the largest principal value in size of the electric field gradient at the nucleus, with the atoms at rest and no spin. η is that tensor's asymmetry, from 0 to 1, and near 1 the sign of C_Q means little. Q is 2.85783 for ²H, −25.58 for ¹⁷O, 772 for ¹¹⁵In, 107 for ⁷¹Ga and 122 for ⁶⁷Zn, in mb (Pyykkö, Mol. Phys. 116, 1328, 2018), the last good to 8%. The cores are frozen, so their polarisation is left out. The atoms described are any H, any hydroxyl's O, the nearest metal to any H on metal and, where electrons are trapped, the nearby metal or pair of metals whose spheres gain most s electrons in r²SCAN. Beside an H, those must also match the metals that hold the electrons in our DFT code. If that leaves no O or no metal, the most changed one is added, which is that within 4 Å whose 1s level the defect moves most, up or down. In, Ga and Zn count as bonded to O within 2.65, 2.35 and 2.5 Å, and to H within 2.45, 2.2 and 2.25, and H to O within 1.3. Against PySCF's r²SCAN with all electrons in 11 small molecules, the gradients at In, Ga and Zn were on average 10 to 12% too small with the usual potentials, and 2 to 4% with semicore ones, which free the next s and p shells. With either they were about 4% too small at O, and 3% too large at H. In four cells of amorphous InGaZnO₄, semicore potentials raised In's by 10%, Ga's by 9% and Zn's by 4%. No value here is corrected for that. In five defects' cells with the usual potentials, a cutoff of 600 eV or four k-points moved an element's in r²SCAN by under 1% on average. No larger cell was tried, and no second code has repeated a film. Against seven measured couplings of Zn, Ga and O in crystalline oxides and hydroxides, r²SCAN's median miss was 20%, which misses our bar of 15%, LAK's 20% and HSE06's 18%. r²SCAN's were 20 to 26% too small at three Ga, 43% at the one Zn, and up to 17% too large at three O. With semicore potentials, which we tried afterwards, its median miss was 18%. We found none at In or H, or in a film. Sites with no such form, which can be most of them, give no value. Two sites that lead to one form count once, and a quantity is over those that have it in all its methods. The methods share their atoms, so they can agree on a difference that is only the sample's scatter."], "members": [{"member": "In:Ga:Zn = 3:1:0, cooled at 10 K/ps", "note": "Over 35 values, with a standard error of about 0.22. In 14, the form leaves a lasting rearrangement of the film. In 8, the form lies over another that a wider search found at its site. In 2, the form relaxes to another structure in HSE06.", "r²SCAN": 3.69, "LAK": 3.47, "HSE06": 3.85}, {"member": "In:Ga:Zn = 3:1:1, cooled at 10 K/ps", "note": "Over 34 values, with a standard error of about 0.25. In 10, the form leaves a lasting rearrangement of the film. In 1, the form relaxes to another structure in HSE06. In 5, the form lies over another that a wider search found at its site.", "r²SCAN": 3.56, "LAK": 3.34, "HSE06": 3.72}, {"member": "In:Ga:Zn = 3:1:2, cooled at 10 K/ps", "note": "Over 29 values, with a standard error of about 0.23. In 2, the form lies over another that a wider search found at its site. In 10, the form leaves a lasting rearrangement of the film. In 1, the form relaxes to another structure in HSE06.", "r²SCAN": 3.49, "LAK": 3.27, "HSE06": 3.66}], "agreement": {"margin": 0.35, "all methods": {"on_each_member's_sign": {"agree": 3, "disagree": 0}, "on_each_pair's_order": {"agree": 0, "disagree": 0, "too_close_to_tell": 3}}, "LAK against r²SCAN": {"on_each_member's_sign": {"agree": 3, "disagree": 0}, "on_each_pair's_order": {"agree": 0, "disagree": 0, "too_close_to_tell": 3}, "mean_difference": -0.22, "mean_absolute_difference_as_percent_of_the_mean_size": 6.1, "mean_absolute_difference_in_changes_between_members_as_percent_of_their_mean_size": null}, "HSE06 against r²SCAN": {"on_each_member's_sign": {"agree": 3, "disagree": 0}, "on_each_pair's_order": {"agree": 0, "disagree": 0, "too_close_to_tell": 3}, "mean_difference": 0.163, "mean_absolute_difference_as_percent_of_the_mean_size": 4.6, "mean_absolute_difference_in_changes_between_members_as_percent_of_their_mean_size": null}}}, {"quantity": "the mean over a film of the size of ¹⁷O's C_Q at the most changed O within 4 Å at charge 0, in MHz", "methods_and_checks": ["Plane-wave PAW DFT in VASP 6.6.1, with the potentials In_d, Ga_d_GW, Zn, O and H, at 450 eV, in a periodic amorphous cell of about 72 metal atoms, made self-consistent at the one k-point (¼, ¼, ¼). Each run begins with a rough one in PBEsol, which in a charged cell gives a BRMIX warning, as it starts from neutral atoms. Every run is a single point at a structure that r²SCAN relaxed in our DFT code, in a cell that a learned potential had quenched. A defect's structure is a minimum from a search about one site. It needn't be the lowest there, nor its charge the stable one. The cell has one defect for about 100 O, and a uniform background cancels any charge. Its O are matched to the perfect film's by the least movement, which also names any vacant site, and a distance from the defect is from the nearest of that site and its H. r²SCAN and LAK are meta-GGAs, and HSE06 is a screened hybrid. A quadrupole coupling, as NMR sees it, is C_Q = eQV_zz/h, where V_zz is the largest principal value in size of the electric field gradient at the nucleus, with the atoms at rest and no spin. η is that tensor's asymmetry, from 0 to 1, and near 1 the sign of C_Q means little. Q is 2.85783 for ²H, −25.58 for ¹⁷O, 772 for ¹¹⁵In, 107 for ⁷¹Ga and 122 for ⁶⁷Zn, in mb (Pyykkö, Mol. Phys. 116, 1328, 2018), the last good to 8%. The cores are frozen, so their polarisation is left out. The atoms described are any H, any hydroxyl's O, the nearest metal to any H on metal and, where electrons are trapped, the nearby metal or pair of metals whose spheres gain most s electrons in r²SCAN. Beside an H, those must also match the metals that hold the electrons in our DFT code. If that leaves no O or no metal, the most changed one is added, which is that within 4 Å whose 1s level the defect moves most, up or down. In, Ga and Zn count as bonded to O within 2.65, 2.35 and 2.5 Å, and to H within 2.45, 2.2 and 2.25, and H to O within 1.3. Against PySCF's r²SCAN with all electrons in 11 small molecules, the gradients at In, Ga and Zn were on average 10 to 12% too small with the usual potentials, and 2 to 4% with semicore ones, which free the next s and p shells. With either they were about 4% too small at O, and 3% too large at H. In four cells of amorphous InGaZnO₄, semicore potentials raised In's by 10%, Ga's by 9% and Zn's by 4%. No value here is corrected for that. In five defects' cells with the usual potentials, a cutoff of 600 eV or four k-points moved an element's in r²SCAN by under 1% on average. No larger cell was tried, and no second code has repeated a film. Against seven measured couplings of Zn, Ga and O in crystalline oxides and hydroxides, r²SCAN's median miss was 20%, which misses our bar of 15%, LAK's 20% and HSE06's 18%. r²SCAN's were 20 to 26% too small at three Ga, 43% at the one Zn, and up to 17% too large at three O. With semicore potentials, which we tried afterwards, its median miss was 18%. We found none at In or H, or in a film. Sites with no such form, which can be most of them, give no value. Two sites that lead to one form count once, and a quantity is over those that have it in all its methods. The methods share their atoms, so they can agree on a difference that is only the sample's scatter."], "members": [{"member": "In:Ga:Zn = 3:1:0, cooled at 10 K/ps", "note": "Over 28 values, with a standard error of about 0.31. In 12, the form is shallow in r²SCAN, and may ionise in a larger cell. In 2, the form leaves a lasting rearrangement of the film. In 2, the form relaxes to another structure in HSE06.", "r²SCAN": 3.86, "LAK": 3.61, "HSE06": 4.03}, {"member": "In:Ga:Zn = 3:1:1, cooled at 10 K/ps", "note": "Over 31 values, with a standard error of about 0.27. In 9, the form is shallow in r²SCAN, and may ionise in a larger cell. In 1, the form lies over another that a wider search found at its site. In 5, the form leaves a lasting rearrangement of the film. In 1, the form relaxes to another structure in HSE06.", "r²SCAN": 3.59, "LAK": 3.35, "HSE06": 3.76}, {"member": "In:Ga:Zn = 3:1:2, cooled at 10 K/ps", "note": "Over 24 values, with a standard error of about 0.26. In 8, the form is shallow in r²SCAN, and may ionise in a larger cell. In 6, the form leaves a lasting rearrangement of the film.", "r²SCAN": 3.17, "LAK": 2.98, "HSE06": 3.31}], "agreement": {"margin": 0.44, "all methods": {"on_each_member's_sign": {"agree": 3, "disagree": 0}, "on_each_pair's_order": {"agree": 1, "disagree": 0, "too_close_to_tell": 2}}, "LAK against r²SCAN": {"on_each_member's_sign": {"agree": 3, "disagree": 0}, "on_each_pair's_order": {"agree": 1, "disagree": 0, "too_close_to_tell": 2}, "mean_difference": -0.227, "mean_absolute_difference_as_percent_of_the_mean_size": 6.4, "mean_absolute_difference_in_changes_between_members_as_percent_of_their_mean_size": 8.7}, "HSE06 against r²SCAN": {"on_each_member's_sign": {"agree": 3, "disagree": 0}, "on_each_pair's_order": {"agree": 1, "disagree": 0, "too_close_to_tell": 2}, "mean_difference": 0.16, "mean_absolute_difference_as_percent_of_the_mean_size": 4.5, "mean_absolute_difference_in_changes_between_members_as_percent_of_their_mean_size": 4.3}}}, {"quantity": "the mean over a film of the size of ⁷¹Ga's C_Q at a metal with a share of the trapped electrons at charge 0, in MHz", "methods_and_checks": ["Plane-wave PAW DFT in VASP 6.6.1, with the potentials In_d, Ga_d_GW, Zn, O and H, at 450 eV, in a periodic amorphous cell of about 72 metal atoms, made self-consistent at the one k-point (¼, ¼, ¼). Each run begins with a rough one in PBEsol, which in a charged cell gives a BRMIX warning, as it starts from neutral atoms. Every run is a single point at a structure that r²SCAN relaxed in our DFT code, in a cell that a learned potential had quenched. A defect's structure is a minimum from a search about one site. It needn't be the lowest there, nor its charge the stable one. The cell has one defect for about 100 O, and a uniform background cancels any charge. Its O are matched to the perfect film's by the least movement, which also names any vacant site, and a distance from the defect is from the nearest of that site and its H. r²SCAN and LAK are meta-GGAs, and HSE06 is a screened hybrid. A quadrupole coupling, as NMR sees it, is C_Q = eQV_zz/h, where V_zz is the largest principal value in size of the electric field gradient at the nucleus, with the atoms at rest and no spin. η is that tensor's asymmetry, from 0 to 1, and near 1 the sign of C_Q means little. Q is 2.85783 for ²H, −25.58 for ¹⁷O, 772 for ¹¹⁵In, 107 for ⁷¹Ga and 122 for ⁶⁷Zn, in mb (Pyykkö, Mol. Phys. 116, 1328, 2018), the last good to 8%. The cores are frozen, so their polarisation is left out. The atoms described are any H, any hydroxyl's O, the nearest metal to any H on metal and, where electrons are trapped, the nearby metal or pair of metals whose spheres gain most s electrons in r²SCAN. Beside an H, those must also match the metals that hold the electrons in our DFT code. If that leaves no O or no metal, the most changed one is added, which is that within 4 Å whose 1s level the defect moves most, up or down. In, Ga and Zn count as bonded to O within 2.65, 2.35 and 2.5 Å, and to H within 2.45, 2.2 and 2.25, and H to O within 1.3. Against PySCF's r²SCAN with all electrons in 11 small molecules, the gradients at In, Ga and Zn were on average 10 to 12% too small with the usual potentials, and 2 to 4% with semicore ones, which free the next s and p shells. With either they were about 4% too small at O, and 3% too large at H. In four cells of amorphous InGaZnO₄, semicore potentials raised In's by 10%, Ga's by 9% and Zn's by 4%. No value here is corrected for that. In five defects' cells with the usual potentials, a cutoff of 600 eV or four k-points moved an element's in r²SCAN by under 1% on average. No larger cell was tried, and no second code has repeated a film. Against seven measured couplings of Zn, Ga and O in crystalline oxides and hydroxides, r²SCAN's median miss was 20%, which misses our bar of 15%, LAK's 20% and HSE06's 18%. r²SCAN's were 20 to 26% too small at three Ga, 43% at the one Zn, and up to 17% too large at three O. With semicore potentials, which we tried afterwards, its median miss was 18%. We found none at In or H, or in a film. Sites with no such form, which can be most of them, give no value. Two sites that lead to one form count once, and a quantity is over those that have it in all its methods. The methods share their atoms, so they can agree on a difference that is only the sample's scatter."], "members": [{"member": "In:Ga:Zn = 3:1:0, cooled at 10 K/ps", "note": "Over 14 values, with a standard error of about 1.4. In 3, the form is shallow in r²SCAN, and may ionise in a larger cell. In 1, the form relaxes to another structure in HSE06.", "r²SCAN": 17.2, "LAK": 18.2, "HSE06": 18.0}, {"member": "In:Ga:Zn = 3:1:1, cooled at 10 K/ps", "note": "Over 10 values, with a standard error of about 1.3. In 3, the form is shallow in r²SCAN, and may ionise in a larger cell. In 1, the form lies over another that a wider search found at its site. In 1, the form leaves a lasting rearrangement of the film.", "r²SCAN": 15.3, "LAK": 16.0, "HSE06": 15.9}, {"member": "In:Ga:Zn = 3:1:2, cooled at 10 K/ps", "note": "Over 6 values, with a standard error of about 2.0. In 1, the form leaves a lasting rearrangement of the film.", "r²SCAN": 14.5, "LAK": 15.6, "HSE06": 15.3}], "agreement": {"margin": 2.8, "all methods": {"on_each_member's_sign": {"agree": 3, "disagree": 0}, "on_each_pair's_order": {"agree": 0, "disagree": 0, "too_close_to_tell": 3}}, "LAK against r²SCAN": {"on_each_member's_sign": {"agree": 3, "disagree": 0}, "on_each_pair's_order": {"agree": 0, "disagree": 0, "too_close_to_tell": 3}, "mean_difference": 0.933, "mean_absolute_difference_as_percent_of_the_mean_size": 6.0, "mean_absolute_difference_in_changes_between_members_as_percent_of_their_mean_size": null}, "HSE06 against r²SCAN": {"on_each_member's_sign": {"agree": 3, "disagree": 0}, "on_each_pair's_order": {"agree": 0, "disagree": 0, "too_close_to_tell": 3}, "mean_difference": 0.733, "mean_absolute_difference_as_percent_of_the_mean_size": 4.7, "mean_absolute_difference_in_changes_between_members_as_percent_of_their_mean_size": null}}}, {"quantity": "the mean over a film of the size of ⁶⁷Zn's C_Q at the most changed metal within 4 Å at charge +2, in MHz", "methods_and_checks": ["Plane-wave PAW DFT in VASP 6.6.1, with the potentials In_d, Ga_d_GW, Zn, O and H, at 450 eV, in a periodic amorphous cell of about 72 metal atoms, made self-consistent at the one k-point (¼, ¼, ¼). Each run begins with a rough one in PBEsol, which in a charged cell gives a BRMIX warning, as it starts from neutral atoms. Every run is a single point at a structure that r²SCAN relaxed in our DFT code, in a cell that a learned potential had quenched. A defect's structure is a minimum from a search about one site. It needn't be the lowest there, nor its charge the stable one. The cell has one defect for about 100 O, and a uniform background cancels any charge. Its O are matched to the perfect film's by the least movement, which also names any vacant site, and a distance from the defect is from the nearest of that site and its H. r²SCAN and LAK are meta-GGAs, and HSE06 is a screened hybrid. A quadrupole coupling, as NMR sees it, is C_Q = eQV_zz/h, where V_zz is the largest principal value in size of the electric field gradient at the nucleus, with the atoms at rest and no spin. η is that tensor's asymmetry, from 0 to 1, and near 1 the sign of C_Q means little. Q is 2.85783 for ²H, −25.58 for ¹⁷O, 772 for ¹¹⁵In, 107 for ⁷¹Ga and 122 for ⁶⁷Zn, in mb (Pyykkö, Mol. Phys. 116, 1328, 2018), the last good to 8%. The cores are frozen, so their polarisation is left out. The atoms described are any H, any hydroxyl's O, the nearest metal to any H on metal and, where electrons are trapped, the nearby metal or pair of metals whose spheres gain most s electrons in r²SCAN. Beside an H, those must also match the metals that hold the electrons in our DFT code. If that leaves no O or no metal, the most changed one is added, which is that within 4 Å whose 1s level the defect moves most, up or down. In, Ga and Zn count as bonded to O within 2.65, 2.35 and 2.5 Å, and to H within 2.45, 2.2 and 2.25, and H to O within 1.3. Against PySCF's r²SCAN with all electrons in 11 small molecules, the gradients at In, Ga and Zn were on average 10 to 12% too small with the usual potentials, and 2 to 4% with semicore ones, which free the next s and p shells. With either they were about 4% too small at O, and 3% too large at H. In four cells of amorphous InGaZnO₄, semicore potentials raised In's by 10%, Ga's by 9% and Zn's by 4%. No value here is corrected for that. In five defects' cells with the usual potentials, a cutoff of 600 eV or four k-points moved an element's in r²SCAN by under 1% on average. No larger cell was tried, and no second code has repeated a film. Against seven measured couplings of Zn, Ga and O in crystalline oxides and hydroxides, r²SCAN's median miss was 20%, which misses our bar of 15%, LAK's 20% and HSE06's 18%. r²SCAN's were 20 to 26% too small at three Ga, 43% at the one Zn, and up to 17% too large at three O. With semicore potentials, which we tried afterwards, its median miss was 18%. We found none at In or H, or in a film. Sites with no such form, which can be most of them, give no value. Two sites that lead to one form count once, and a quantity is over those that have it in all its methods. The methods share their atoms, so they can agree on a difference that is only the sample's scatter."], "members": [{"member": "In:Ga:Zn = 3:1:1, cooled at 10 K/ps", "note": "Over 8 values, with a standard error of about 3.7. In 2, the form leaves a lasting rearrangement of the film.", "r²SCAN": 41.4, "LAK": 42.1, "HSE06": 42.2}, {"member": "In:Ga:Zn = 3:1:2, cooled at 10 K/ps", "note": "Over 12 values, with a standard error of about 4.3. In 2, the form lies over another that a wider search found at its site. In 5, the form leaves a lasting rearrangement of the film.", "r²SCAN": 34.1, "LAK": 34.7, "HSE06": 34.7}], "agreement": {"margin": 6.1, "all methods": {"on_each_member's_sign": {"agree": 2, "disagree": 0}, "on_each_pair's_order": {"agree": 1, "disagree": 0}}, "LAK against r²SCAN": {"on_each_member's_sign": {"agree": 2, "disagree": 0}, "on_each_pair's_order": {"agree": 1, "disagree": 0}, "mean_difference": 0.65, "mean_absolute_difference_as_percent_of_the_mean_size": 1.7, "mean_absolute_difference_in_changes_between_members_as_percent_of_their_mean_size": 1.4}, "HSE06 against r²SCAN": {"on_each_member's_sign": {"agree": 2, "disagree": 0}, "on_each_pair's_order": {"agree": 1, "disagree": 0}, "mean_difference": 0.7, "mean_absolute_difference_as_percent_of_the_mean_size": 1.9, "mean_absolute_difference_in_changes_between_members_as_percent_of_their_mean_size": 2.7}}}]}